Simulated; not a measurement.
{"material": "amorphous Ca₀.₇Hf₀.₃O₁.₃ on GaN", "family": "amorphous insulators on GaN and silicon carbide", "design": {"channel": "GaN", "host": "Ca", "guest": "Hf", "share": 0.3, "nitrogen": 0}, "what": "one cell of amorphous Ca₀.₇Hf₀.₃O₁.₃", "formula": "Ca33Hf14O61", "method": "Quenched from the melt with the learned potential PET-MAD, which also gave the vibrations, and relaxed with its cell in r²SCAN (our DFT code). The gap with vibrations is from one snapshot, so its difference from the gap at rest is noisy. A gap is at Γ. It passes over one filled level for every 20 anions, and up to as many empty ones that are spread over fewer than ten atoms. The optical permittivity is from r²SCAN in VASP.", "check_against_measurements": {"summary": "Barriers for holes were compared with 18 photoemission values from three groups, mostly of simple oxides on GaN. A change of insulator within one group's values was 0.63 eV off, against 1.03 eV for predicting no change, but among the metal oxides alone it was hardly better than predicting no change. Barriers for electrons failed the same check (1.6 eV off, no better than no change), and oxynitrides, the interface's own dipole and the other properties are unchecked.", "properties": {"barrier for holes": {"bar": "missed, with an error in a change of 0.63 eV, where 0.5 was allowed and predicting no change gives 1.03", "least_change_taken_as_resolved": "0.65 eV"}}, "failed": {"barrier for electrons": "an error in a change of 1.63 eV, against a bar of 0.50 and 1.60 for predicting no change"}}, "known_limit": "Against 12 measured cases on GaN and SiC, ten of this method's conduction edges were within about 0.8 eV, as often high as low. MgO's was about 3 eV too low, and that of an oxide of Al and Ti 1.5 eV too high. So a change in the barrier for electrons between insulators was no better than predicting none.", "caveats": ["By our own rule, a cell is partly crystallised if its cations' strongest Bragg peak is over half a perfect crystal's. Glassy ones have 0.15 to 0.4 of it, and some lie between.", "The hybrid's gaps of these glasses can miss those of real films by about 2 eV either way. Silica's is 9.9 eV against a measured 8.9 (Afanas'ev and Stesmans, 2000), and MgO's barriers on GaN are 2.3 eV for holes and 0.1 for electrons, against a measured 1.2 and 2.8 (Supardan and colleagues, 2019)."], "quench_ps": 14.1, "partly_crystallised": false, "density_g_cm3": 4.851, "optical_permittivity_zz": 3.343, "gap_ev": {"r2scan": 3.852, "hse06": 4.839, "dielectric_dependent_pbe0": 6.009, "dielectric_dependent_pbe0_with_vibrations": 5.744}, "cations": {"Ca": {"anions_around": 5.758, "median_bond_angstrom": 2.371}, "Hf": {"anions_around": 5.643, "median_bond_angstrom": 2.076}}, "largest_force_left_ev_angstrom": 0.041, "structure_from_learned_potential": {"lattice_angstrom": [[11.801, 0.0, 0.0], [0.0, 11.801, 0.0], [0.0, 0.0, 11.801]], "sites_fractional": [["O", 0.9557, 0.8345, 0.0452], ["Ca", 0.4301, 0.8277, 0.3531], ["O", 0.0537, 0.9359, 0.8178], ["O", 0.4832, 0.6712, 0.2571], ["Ca", 0.1588, 0.0606, 0.7006], ["Ca", 0.6354, 0.5121, 0.0967], ["O", 0.6904, 0.2641, 0.8228], ["Hf", 0.2771, 0.9392, 0.5128], ["Ca", 0.4157, 0.7252, 0.6247], ["O", 0.8164, 0.0245, 0.4986], ["O", 0.9231, 0.2158, 0.0409], ["Hf", 0.5871, 0.6916, 0.8618], ["Ca", 0.0555, 0.172, 0.177], ["Hf", 0.6106, 0.7676, 0.1791], ["O", 0.2854, 0.1119, 0.5399], ["O", 0.4704, 0.1308, 0.2052], ["Ca", 0.1447, 0.8232, 0.3139], ["Ca", 0.7765, 0.1874, 0.6594], ["O", 0.9653, 0.1269, 0.6709], ["O", 0.4772, 0.8975, 0.1737], ["O", 0.5646, 0.6879, 0.0347], ["O", 0.8996, 0.268, 0.4105], ["O", 0.847, 0.3619, 0.6493], ["O", 0.1174, 0.7301, 0.8926], ["O", 0.0635, 0.3614, 0.159], ["Ca", 0.2457, 0.4014, 0.1547], ["Hf", 0.7633, 0.6979, 0.6608], ["O", 0.5978, 0.7432, 0.6888], ["O", 0.7801, 0.7709, 0.5063], ["O", 0.3087, 0.5407, 0.0279], ["O", 0.6654, 0.4447, 0.3903], ["O", 0.9438, 0.7242, 0.6732], ["O", 0.1405, 0.2084, 0.8148], ["Ca", 0.5724, 0.2902, 0.3159], ["Ca", 0.9561, 0.6711, 0.4838], ["Ca", 0.1296, 0.7862, 0.7159], ["Hf", 0.122, 0.8713, 0.9964], ["O", 0.5551, 0.1394, 0.9753], ["O", 0.7156, 0.9133, 0.1623], ["O", 0.7308, 0.656, 0.2126], ["Ca", 0.0246, 0.1083, 0.4616], ["O", 0.6952, 0.2512, 0.4939], ["Ca", 0.6422, 0.9166, 0.5309], ["Hf", 0.9444, 0.3932, 0.0318], ["O", 0.2725, 0.753, 0.4551], ["O", 0.7327, 0.5482, 0.5901], ["O", 0.7081, 0.1548, 0.2184], ["O", 0.917, 0.0548, 0.2938], ["Ca", 0.6445, 0.6323, 0.4061], ["Ca", 0.8766, 0.9992, 0.1041], ["O", 0.2874, 0.2182, 0.0955], ["Hf", 0.8034, 0.4046, 0.4898], ["Ca", 0.9263, 0.9372, 0.637], ["Ca", 0.7342, 0.2181, 0.0146], ["O", 0.5743, 0.8678, 0.8952], ["O", 0.2846, 0.88, 0.6805], ["Ca", 0.542, 0.4217, 0.5505], ["Ca", 0.9153, 0.768, 0.8707], ["O", 0.2434, 0.4222, 0.3459], ["Ca", 0.0251, 0.321, 0.7024], ["O", 0.0912, 0.0371, 0.0455], ["O", 0.9813, 0.4099, 0.8699], ["Ca", 0.4037, 0.9311, 0.819], ["Hf", 0.7834, 0.1441, 0.3795], ["O", 0.7593, 0.6531, 0.833], ["O", 0.4151, 0.677, 0.8402], ["O", 0.6061, 0.0689, 0.7168], ["Ca", 0.1276, 0.5479, 0.9171], ["Ca", 0.7639, 0.4436, 0.8173], ["O", 0.2901, 0.9304, 0.9676], ["O", 0.1005, 0.9395, 0.5396], ["Ca", 0.2905, 0.299, 0.7295], ["O", 0.4791, 0.2943, 0.6744], ["O", 0.9935, 0.5553, 0.0541], ["O", 0.7765, 0.4108, 0.0256], ["Ca", 0.0457, 0.3851, 0.3477], ["Ca", 0.3491, 0.5814, 0.378], ["Hf", 0.527, 0.212, 0.812], ["Ca", 0.2416, 0.1219, 0.9406], ["Ca", 0.3646, 0.7401, 0.052], ["Ca", 0.8245, 0.8757, 0.3464], ["O", 0.6113, 0.0673, 0.3972], ["O", 0.1431, 0.2031, 0.3474], ["O", 0.7986, 0.0444, 0.9328], ["Hf", 0.6846, 0.9748, 0.8365], ["Ca", 0.3157, 0.005, 0.1644], ["O", 0.3759, 0.117, 0.7978], ["O", 0.2016, 0.8077, 0.1358], ["Ca", 0.9783, 0.1126, 0.8824], ["O", 0.971, 0.762, 0.3248], ["O", 0.4255, 0.3251, 0.9129], ["O", 0.4325, 0.2902, 0.4414], ["O", 0.1737, 0.3237, 0.5721], ["Ca", 0.4849, 0.134, 0.546], ["Hf", 0.2625, 0.2731, 0.4427], ["O", 0.6214, 0.844, 0.346], ["O", 0.9263, 0.5017, 0.4278], ["O", 0.7809, 0.8786, 0.7438], ["Hf", 0.4533, 0.2383, 0.0713], ["O", 0.5162, 0.3692, 0.1478], ["O", 0.4759, 0.5918, 0.5071], ["Ca", 0.9178, 0.6826, 0.1604], ["Hf", 0.5948, 0.018, 0.237], ["Hf", 0.3975, 0.5027, 0.8914], ["O", 0.2706, 0.4787, 0.79], ["O", 0.4504, 0.9172, 0.527], ["O", 0.5731, 0.517, 0.8775], ["O", 0.2788, 0.9557, 0.3411]]}, "structure_after_r2scan": {"lattice_angstrom": [[11.884, -0.091, 0.124], [-0.091, 11.705, -0.157], [0.124, -0.157, 11.81]], "sites_fractional": [["O", 0.9544, 0.8372, 0.0456], ["Ca", 0.431, 0.8222, 0.3556], ["O", 0.0416, 0.9355, 0.8116], ["O", 0.4925, 0.6614, 0.2637], ["Ca", 0.1513, 0.0569, 0.6995], ["Ca", 0.6357, 0.5126, 0.091], ["O", 0.6922, 0.2654, 0.8264], ["Hf", 0.2773, 0.9382, 0.5143], ["Ca", 0.4127, 0.7241, 0.6271], ["O", 0.8148, 0.0238, 0.4989], ["O", 0.919, 0.2166, 0.044], ["Hf", 0.5844, 0.6934, 0.8593], ["Ca", 0.0495, 0.1688, 0.1802], ["Hf", 0.6099, 0.7642, 0.1783], ["O", 0.2866, 0.1131, 0.5434], ["O", 0.4739, 0.1259, 0.2051], ["Ca", 0.1476, 0.8179, 0.3142], ["Ca", 0.7786, 0.1873, 0.6608], ["O", 0.9657, 0.1285, 0.6693], ["O", 0.4752, 0.8904, 0.176], ["O", 0.5615, 0.6886, 0.0326], ["O", 0.9016, 0.2658, 0.4144], ["O", 0.8525, 0.3626, 0.6533], ["O", 0.1138, 0.733, 0.8892], ["O", 0.06, 0.3566, 0.1665], ["Ca", 0.2388, 0.4022, 0.1493], ["Hf", 0.7594, 0.6991, 0.66], ["O", 0.5945, 0.7411, 0.6871], ["O", 0.7771, 0.7656, 0.503], ["O", 0.3091, 0.5423, 0.0254], ["O", 0.6726, 0.444, 0.3941], ["O", 0.9367, 0.73, 0.6705], ["O", 0.1411, 0.208, 0.813], ["Ca", 0.578, 0.2897, 0.3187], ["Ca", 0.9561, 0.6776, 0.4813], ["Ca", 0.1221, 0.7845, 0.7129], ["Hf", 0.1205, 0.8736, 0.9968], ["O", 0.5565, 0.1322, 0.9679], ["O", 0.7125, 0.9108, 0.1592], ["O", 0.7323, 0.6564, 0.2067], ["Ca", 0.0219, 0.105, 0.4613], ["O", 0.6972, 0.2528, 0.5002], ["Ca", 0.6405, 0.9167, 0.5362], ["Hf", 0.9482, 0.3935, 0.0358], ["O", 0.2718, 0.7465, 0.4533], ["O", 0.7288, 0.5417, 0.6], ["O", 0.7107, 0.1504, 0.2212], ["O", 0.9141, 0.0522, 0.2932], ["Ca", 0.644, 0.6308, 0.4004], ["Ca", 0.8696, 0.0026, 0.1034], ["O", 0.2936, 0.2183, 0.1001], ["Hf", 0.8059, 0.4055, 0.4966], ["Ca", 0.9219, 0.9383, 0.6364], ["Ca", 0.7327, 0.2237, 0.0184], ["O", 0.566, 0.8708, 0.8932], ["O", 0.2776, 0.8802, 0.6806], ["Ca", 0.5474, 0.4282, 0.5566], ["Ca", 0.9072, 0.788, 0.8671], ["O", 0.247, 0.4153, 0.3409], ["Ca", 0.0283, 0.3212, 0.7027], ["O", 0.0876, 0.042, 0.0378], ["O", 0.9881, 0.4088, 0.8743], ["Ca", 0.4013, 0.938, 0.8118], ["Hf", 0.7832, 0.1425, 0.3821], ["O", 0.7566, 0.6624, 0.8331], ["O", 0.413, 0.6756, 0.8407], ["O", 0.6017, 0.0717, 0.7153], ["Ca", 0.131, 0.5504, 0.9158], ["Ca", 0.7669, 0.4474, 0.8174], ["O", 0.2878, 0.9348, 0.963], ["O", 0.0993, 0.9361, 0.5361], ["Ca", 0.2909, 0.2912, 0.7177], ["O", 0.4821, 0.3013, 0.6782], ["O", 0.0127, 0.5512, 0.0648], ["O", 0.7833, 0.4183, 0.0245], ["Ca", 0.0499, 0.3825, 0.3562], ["Ca", 0.3535, 0.5737, 0.3796], ["Hf", 0.5274, 0.2182, 0.8116], ["Ca", 0.2411, 0.1287, 0.9408], ["Ca", 0.3644, 0.7489, 0.0394], ["Ca", 0.824, 0.8724, 0.3439], ["O", 0.6099, 0.0697, 0.4014], ["O", 0.145, 0.1927, 0.3456], ["O", 0.7966, 0.0441, 0.9329], ["Hf", 0.6741, 0.9847, 0.8406], ["Ca", 0.3173, 0.0039, 0.1682], ["O", 0.3756, 0.1234, 0.7959], ["O", 0.2004, 0.8154, 0.1328], ["Ca", 0.9768, 0.1151, 0.8835], ["O", 0.9716, 0.7623, 0.3208], ["O", 0.4312, 0.326, 0.9228], ["O", 0.4337, 0.2915, 0.4434], ["O", 0.1723, 0.3244, 0.564], ["Ca", 0.4868, 0.1371, 0.5472], ["Hf", 0.2644, 0.2687, 0.4367], ["O", 0.6211, 0.8475, 0.3458], ["O", 0.9316, 0.502, 0.4373], ["O", 0.7688, 0.8884, 0.7394], ["Hf", 0.4594, 0.2319, 0.0728], ["O", 0.5402, 0.3566, 0.1456], ["O", 0.4774, 0.5927, 0.5079], ["Ca", 0.92, 0.6823, 0.1555], ["Hf", 0.5946, 0.0139, 0.2415], ["Hf", 0.3979, 0.4998, 0.8887], ["O", 0.273, 0.4697, 0.7897], ["O", 0.4484, 0.9149, 0.5307], ["O", 0.573, 0.5172, 0.8705], ["O", 0.2842, 0.9508, 0.3438]]}, "run_times": ["r²SCAN and HSE06 on the channel's crystal in our DFT code (4 atoms): 11 s on 16 vCPUs (Intel Xeon).", "melt, quench and vibrations of the glass with PET-MAD, 6 runs (108 atoms): 1,125 to 1,952 s each on 4 vCPUs (AMD EPYC, Intel Xeon).", "r²SCAN relaxation of the glass in our DFT code, 6 runs (108 atoms): 258 to 905 s each on 16 vCPUs (Intel Xeon).", "levels of the glass in our DFT code, once with HSE06 and twice with dielectric-dependent PBE0, 6 runs (108 atoms): 561 to 1,091 s each on 16 vCPUs (Intel Xeon).", "melt and quench of the insulator on the channel with PET-MAD, 10 runs (292 atoms): 621 to 1,936 s each on 16 vCPUs (AMD EPYC, Intel Xeon).", "r²SCAN relaxation of the stack in our DFT code, 10 runs (382 atoms): 521 to 1,952 s each on 16 vCPUs (Intel Xeon)."]}